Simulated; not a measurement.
{"material": "amorphous SiO₂/largely crystalline HfO₂ with an oxide layer of 75% Pb and 25% Sc", "family": "dipole layers between amorphous silica and largely crystalline hafnia", "design": {"dopant": "Sc", "codopant": "Pb", "share": 75}, "added_cations_1e14_per_cm2": {"Pb": 5.44, "Sc": 1.81}, "method": "Learned potentials made this structure. NEP89 quenched the two films, and PET-MAD relaxed them, and then, with every mass set to 25 u, melted the middle of the stack at 5000 K, held it at 3200 K for 4.5 ps, cooled it to 1400 K in 9 ps and then to 100 K, and relaxed it. r²SCAN at 500 eV (PAW, Γ point, dipole correction) then relaxed it for up to 12 steps, towards 0.12 eV/Å. Atoms tagged 0 stayed where the potentials put them, and those tagged 2 moved as one body. The undoped stacks' and crystalline oxides' values were calculated beforehand in the DFT code, with the same PAW files. A threshold shift is the vacuum step of a blank, which is the same stack with a layer of HfO₂, less this stack's.", "check_against_measurements": "This method missed its check: for six elements, differences between mean shifts were 0.32 V off, where 0.25 was allowed and predicting no change gives 0.44. That supports a large change's direction, and not its size. The other quantities are unchecked. No measured shift was compared for Pb. Measured with Sc alone, in other stacks: −0.05 V for a whole film of its oxide, with fixed charge taken out (Adachi et al., ECS Transactions 11(4), 157, 2007).", "limits": "There is no silicon channel, gate metal or fixed charge, and the layer was put at the interface by hand. The potentials have no explicit long-range electrostatics. PET-MAD's energies favour large dipoles more than r²SCAN's do, so it probably exaggerates differences between layers. The slab's free faces can set its gap. The melt's height is fixed by an assumed volume for each oxide, which the added thickness mostly repeats.", "note": "This is one small glass. Its step scatters from glass to glass by 0.6 to 1.2 V, depending on the layer, so only the mean of many is a prediction. A state's shares are as the DFT code divides it among the atoms, and another division would give other shares.", "zero_of_the_shifts": "The blank only adds HfO₂ to HfO₂, which should shift nothing, yet its vacuum step lies 0.26 ± 0.05 V from that of the stack with no layer, for an unknown cause. So the zero of these shifts is unsure by about that much, and those from the blank were mostly more negative than the measured ones.", "threshold_shift_of_all_cells_V": {"mean": -0.781, "standard_error": 0.069, "cells": 127, "mean_from_the_stack_with_no_layer": -0.507}, "r2SCAN": {"vacuum_step_hafnia_less_silica_eV": -1.11, "slab_gap_eV": 3.817, "highest_filled_state_shares": {"Si": 0.02, "O": 0.76, "Hf": 0.02, "Pb": 0.19, "Sc": 0.0}, "lowest_empty_state_shares": {"Si": 0.02, "O": 0.41, "Hf": 0.03, "Pb": 0.52, "Sc": 0.01}, "threshold_shift_V": -0.731, "largest_force_left_eV_per_angstrom": 0.051, "dopants": {"Pb": {"effective_coordination_number": 3.44, "oxygen_bond_angstrom": 2.346, "share_of_its_oxygens_on_Si": 0.35, "share_of_its_oxygens_on_Hf": 0.71}, "Sc": {"effective_coordination_number": 4.83, "oxygen_bond_angstrom": 2.053, "share_of_its_oxygens_on_Si": 0.3, "share_of_its_oxygens_on_Hf": 0.7}}, "Si_O_Si_bridges": 44, "oxygens_on_one_Si": 8, "O_O_bonds": 0}, "structure_from_the_learned_potentials": {"cell_angstrom": [10.5, 10.5, 30.0], "elements": "Si O O O O Si Si O O O Si O Si O O Si Si O Si Si O O O O O O O Si O O Si O O O O O O O Si O Si Si O O Si O Si O O O O Si O O O O Si O O O Si O O Si O O Si O O Si Si Si O O O O Hf O O Hf Hf O O O O O Hf O O O O O Hf O O O Hf O O O O O O Hf O O Hf Hf Hf O O O O O Hf O O Hf Hf Hf O O Hf O O Hf O O O O Hf Hf O O Hf O Hf O Hf Hf O Hf Hf O Pb O Pb O Pb O O O Pb Sc O O O Pb Pb O Sc", "tags": "11111010010010001101010101001101001111001001101010010010000111100101101111211121121112111212112221221111212212122111111222222121212211222212222211111111111111111", "positions_angstrom": [[10.384, 1.621, 15.444], [6.891, 7.888, 12.488], [2.088, 8.185, 11.424], [8.757, 9.568, 12.978], [0.224, 4.645, 12.72], [1.683, 9.349, 6.17], [9.196, 6.852, 9.837], [3.358, 4.165, 8.766], [4.925, 0.256, 5.928], [8.731, 8.089, 10.762], [9.61, 0.079, 6.355], [5.833, 0.377, 8.395], [3.403, 1.791, 11.674], [0.012, 7.313, 9.047], [5.95, 8.423, 5.599], [5.747, 9.278, 8.665], [8.612, 2.148, 10.306], [2.281, 2.709, 12.308], [7.364, 8.308, 6.443], [6.369, 1.547, 12.341], [2.105, 6.207, 8.014], [3.398, 5.964, 12.715], [8.967, 1.576, 6.177], [9.95, 1.183, 13.932], [4.511, 8.769, 7.719], [5.715, 8.834, 10.179], [7.072, 8.589, 8.026], [4.584, 9.181, 6.125], [9.265, 0.899, 11.177], [3.158, 0.169, 11.845], [1.116, 0.447, 8.476], [4.871, 2.222, 12.305], [8.209, 4.13, 6.867], [3.106, 8.949, 5.447], [9.37, 7.021, 13.225], [4.454, 8.227, 12.276], [0.459, 0.566, 16.58], [7.174, 2.295, 11.089], [8.014, 2.541, 7.099], [8.266, 6.064, 8.767], [8.517, 8.092, 12.39], [0.682, 6.831, 7.642], [0.907, 7.991, 6.564], [0.702, 10.077, 12.426], [5.813, 8.916, 11.783], [1.533, 2.036, 8.46], [9.774, 0.268, 12.609], [8.243, 2.182, 8.671], [1.435, 4.952, 10.3], [2.145, 10.183, 7.482], [6.48, 2.259, 6.691], [1.864, 9.799, 11.376], [10.131, 0.107, 7.912], [10.202, 5.732, 6.986], [7.058, 1.851, 13.741], [7.892, 6.78, 6.274], [8.597, 5.654, 7.217], [3.987, 2.076, 7.5], [8.492, 9.428, 6.035], [9.484, 5.712, 10.909], [9.673, 5.5, 13.786], [3.636, 6.478, 10.198], [9.8, 3.246, 10.52], [5.31, 1.259, 7.132], [0.48, 10.253, 5.476], [3.589, 1.95, 10.072], [3.064, 2.584, 8.699], [1.345, 10.3, 9.929], [6.138, 10.441, 12.157], [2.675, 5.5, 9.334], [3.347, 7.187, 11.677], [0.073, 4.55, 11.08], [5.578, 4.212, 14.602], [8.795, 2.981, 18.793], [1.92, 9.281, 22.739], [6.789, 9.163, 17.28], [5.156, 4.833, 16.438], [0.178, 5.947, 20.746], [8.918, 9.281, 22.737], [3.469, 9.489, 19.19], [3.612, 4.031, 19.096], [3.67, 8.955, 24.552], [5.366, 0.031, 18.995], [6.969, 4.059, 16.89], [1.597, 8.376, 19.328], [1.915, 1.309, 22.537], [2.021, 6.709, 20.363], [5.324, 5.386, 18.71], [3.654, 5.34, 20.873], [5.419, 4.03, 22.738], [8.522, 5.606, 18.689], [8.92, 4.033, 22.741], [5.406, 6.541, 20.434], [3.668, 8.699, 17.392], [3.668, 1.262, 24.492], [0.168, 6.514, 24.502], [3.67, 10.394, 23.021], [8.246, 4.737, 13.769], [7.169, 6.513, 24.497], [1.92, 4.033, 22.736], [3.63, 2.679, 20.632], [7.155, 0.137, 20.884], [3.628, 0.156, 20.921], [5.403, 1.484, 20.473], [0.172, 3.703, 24.551], [7.132, 5.335, 20.853], [5.418, 7.809, 24.128], [0.168, 10.396, 23.022], [7.166, 4.046, 19.056], [7.168, 3.704, 24.553], [0.216, 0.141, 20.804], [0.168, 8.957, 24.551], [8.916, 1.31, 22.541], [1.992, 0.41, 18.765], [2.243, 1.705, 17.049], [7.115, 2.679, 20.649], [1.271, 2.53, 15.434], [8.945, 1.713, 20.411], [8.808, 6.664, 20.3], [8.918, 7.81, 24.128], [8.92, 6.561, 22.543], [3.67, 6.513, 24.5], [5.418, 2.558, 24.127], [5.416, 1.308, 22.541], [0.168, 1.263, 24.494], [1.79, 1.691, 20.478], [7.167, 8.954, 24.552], [3.91, 7.874, 20.322], [5.416, 6.556, 22.544], [6.907, 7.824, 20.209], [8.919, 2.558, 24.127], [1.918, 7.81, 24.131], [8.865, 0.362, 18.855], [0.151, 2.717, 20.75], [0.169, 5.148, 23.028], [5.42, 9.28, 22.735], [3.67, 5.147, 23.026], [7.17, 1.262, 24.498], [7.407, 9.464, 19.121], [7.169, 5.145, 23.026], [1.918, 6.561, 22.546], [1.919, 2.558, 24.123], [7.17, 10.396, 23.024], [3.669, 3.704, 24.551], [10.151, 4.32, 17.472], [3.874, 0.86, 16.51], [2.215, 4.181, 14.003], [4.451, 6.593, 15.99], [5.948, 1.218, 17.024], [10.487, 5.453, 15.149], [9.238, 8.351, 19.311], [5.391, 2.777, 18.799], [5.206, 8.745, 15.756], [7.565, 3.339, 14.956], [1.938, 2.905, 18.69], [9.182, 2.578, 15.949], [2.393, 5.715, 18.667], [5.6, 5.005, 12.577], [2.311, 7.027, 16.761], [3.628, 3.72, 16.968], [0.116, 9.816, 18.972]]}, "structure_after_r2SCAN": {"cell_angstrom": [10.5, 10.5, 30.0], "elements": "Si O O O O Si Si O O O Si O Si O O Si Si O Si Si O O O O O O O Si O O Si O O O O O O O Si O Si Si O O Si O Si O O O O Si O O O O Si O O O Si O O Si O O Si O O Si Si Si O O O O Hf O O Hf Hf O O O O O Hf O O O O O Hf O O O Hf O O O O O O Hf O O Hf Hf Hf O O O O O Hf O O Hf Hf Hf O O Hf O O Hf O O O O Hf Hf O O Hf O Hf O Hf Hf O Hf Hf O Pb O Pb O Pb O O O Pb Sc O O O Pb Pb O Sc", "tags": "11111010010010001101010101001101001111001001101010010010000111100101101111211121121112111212112221221111212212122111111222222121212211222212222211111111111111111", "positions_angstrom": [[10.093, 1.704, 15.254], [6.819, 7.892, 12.466], [2.018, 8.193, 11.412], [8.673, 9.583, 12.92], [0.142, 4.658, 12.716], [1.683, 9.349, 6.17], [9.187, 6.864, 9.828], [3.358, 4.165, 8.766], [4.925, 0.256, 5.928], [8.672, 8.09, 10.734], [9.61, 0.079, 6.355], [5.833, 0.377, 8.395], [3.334, 1.791, 11.645], [0.012, 7.313, 9.047], [5.95, 8.423, 5.599], [5.747, 9.278, 8.665], [8.579, 2.143, 10.29], [2.196, 2.723, 12.222], [7.364, 8.308, 6.443], [6.283, 1.56, 12.325], [2.105, 6.207, 8.014], [3.317, 5.958, 12.64], [8.967, 1.576, 6.177], [9.723, 1.312, 13.722], [4.511, 8.769, 7.719], [5.688, 8.832, 10.173], [7.072, 8.589, 8.026], [4.584, 9.181, 6.125], [9.232, 0.833, 11.032], [3.086, 0.178, 11.853], [1.116, 0.447, 8.476], [4.795, 2.246, 12.257], [8.209, 4.13, 6.867], [3.106, 8.949, 5.447], [9.31, 7.053, 13.198], [4.381, 8.244, 12.242], [0.107, 0.596, 16.351], [7.15, 2.275, 11.099], [8.014, 2.541, 7.099], [8.266, 6.064, 8.767], [8.44, 8.099, 12.36], [0.682, 6.831, 7.642], [0.907, 7.991, 6.564], [0.627, 10.086, 12.426], [5.75, 8.927, 11.775], [1.533, 2.036, 8.46], [9.681, 0.27, 12.502], [8.243, 2.182, 8.671], [1.422, 4.948, 10.295], [2.145, 10.183, 7.482], [6.48, 2.259, 6.691], [1.798, 9.807, 11.38], [10.131, 0.107, 7.912], [10.202, 5.732, 6.986], [6.89, 1.886, 13.749], [7.892, 6.78, 6.274], [8.597, 5.654, 7.217], [3.987, 2.076, 7.5], [8.492, 9.428, 6.035], [9.485, 5.729, 10.893], [9.556, 5.517, 13.751], [3.62, 6.515, 10.165], [9.757, 3.246, 10.536], [5.31, 1.259, 7.132], [0.48, 10.253, 5.476], [3.583, 1.913, 10.051], [3.064, 2.584, 8.699], [1.314, 10.3, 9.926], [6.051, 10.454, 12.147], [2.675, 5.5, 9.334], [3.282, 7.203, 11.64], [0.048, 4.549, 11.073], [5.333, 4.288, 14.428], [8.341, 2.977, 18.595], [1.432, 9.269, 22.496], [6.354, 9.267, 16.989], [4.73, 4.819, 16.256], [-0.312, 5.95, 20.495], [8.431, 9.269, 22.495], [3.02, 9.459, 18.974], [3.161, 4.008, 18.886], [3.183, 8.943, 24.309], [4.907, 0.018, 18.771], [6.568, 4.105, 16.731], [1.124, 8.35, 19.061], [1.428, 1.297, 22.295], [1.536, 6.689, 20.109], [4.847, 5.388, 18.472], [3.17, 5.317, 20.627], [4.932, 4.018, 22.495], [8.072, 5.607, 18.49], [8.432, 4.021, 22.498], [4.917, 6.536, 20.2], [3.282, 8.642, 17.21], [3.181, 1.25, 24.249], [-0.319, 6.502, 24.259], [3.183, 10.382, 22.778], [8.112, 4.795, 13.682], [6.682, 6.501, 24.254], [1.433, 4.021, 22.493], [3.165, 2.666, 20.416], [6.695, 0.114, 20.635], [3.149, 0.144, 20.688], [4.946, 1.476, 20.234], [-0.316, 3.691, 24.308], [6.64, 5.342, 20.629], [4.931, 7.797, 23.885], [-0.319, 10.384, 22.779], [6.717, 4.043, 18.861], [6.68, 3.691, 24.31], [-0.253, 0.122, 20.543], [-0.319, 8.945, 24.308], [8.429, 1.297, 22.298], [1.578, 0.384, 18.52], [1.931, 1.679, 16.819], [6.655, 2.662, 20.446], [1.001, 2.565, 15.242], [8.486, 1.685, 20.176], [8.315, 6.687, 20.073], [8.431, 7.797, 23.885], [8.433, 6.548, 22.301], [3.183, 6.501, 24.257], [4.931, 2.546, 23.884], [4.929, 1.296, 22.298], [-0.319, 1.251, 24.251], [1.336, 1.659, 20.237], [6.68, 8.942, 24.309], [3.406, 7.849, 20.128], [4.929, 6.544, 22.301], [6.398, 7.813, 19.894], [8.432, 2.546, 23.884], [1.431, 7.798, 23.888], [8.407, 0.364, 18.589], [-0.302, 2.692, 20.5], [-0.318, 5.136, 22.786], [4.933, 9.268, 22.492], [3.183, 5.135, 22.783], [6.682, 1.25, 24.255], [6.946, 9.47, 18.863], [6.682, 5.133, 22.783], [1.43, 6.548, 22.304], [1.432, 2.546, 23.88], [6.683, 10.384, 22.781], [3.182, 3.692, 24.308], [9.844, 4.308, 17.475], [3.527, 0.785, 16.234], [2.108, 4.18, 13.94], [3.95, 6.531, 15.785], [5.611, 1.163, 16.744], [10.348, 5.49, 15.126], [8.765, 8.366, 19.086], [4.943, 2.783, 18.594], [4.713, 8.714, 15.53], [7.306, 3.457, 14.888], [1.504, 2.879, 18.456], [8.931, 2.677, 15.802], [1.904, 5.677, 18.419], [5.471, 4.984, 12.394], [1.798, 7.046, 16.528], [3.234, 3.631, 16.735], [-0.338, 9.809, 18.696]]}, "run_times": ["melt and quench of 2 cells with the learned potential PET-MAD, 64 runs (161 atoms): 2,574 to 8,389 s each on 4 vCPUs (AMD EPYC, Intel Xeon).", "r²SCAN relaxation, 128 runs (161 atoms): 114 to 1,259 s each on 16 vCPUs (AMD EPYC, Intel Xeon).", "HSE06 single point, 4 runs (161 atoms): 429 to 962 s each on 16 vCPUs (AMD EPYC, Intel Xeon)."]}